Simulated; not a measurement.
{"series": "A molecule breaks one of a surface atom's bonds (the etchant: HI; the proton's relay: none; the surface: Si(110), with one H on each top Si atom; the site: 1; the atom's end groups: I; the atom's bonds to the solid: 3; the kind of bond: one to the solid)", "what_changes": "the bond", "about": "These values are gathered from the members' own records, and the series may have further members that aren't given here. A pair of members is compared in the methods that have both. The methods disagree on it if two put it in opposite orders, each by more than any stated margin, and it's otherwise too close to tell if one is within that margin. Signs are counted likewise. A percentage is null where the mean size is within the margin. Agreement between methods doesn't show that they're right.", "quantities": [{"quantity": "the largest rise on the whole way from the reactants to the products, any desorption included, in eV", "methods_and_checks": ["Plane-wave PAW DFT on slabs in VASP 6.6.1, with no zero-point terms. A learned potential proposed the structures, r²SCAN+rVV10 converged them, and any other method is a single point on those. Where 17 saddles from the same search were set against experiments, mostly for small molecules on silicon and metals, r²SCAN+rVV10's energy from the gas was off by 0.38 eV on average (70% of their mean size), and too low in 16. Against seven measured activation energies of eliminations from silanes, halodisilanes and germanes in the gas, r²SCAN+rVV10 with zero-point terms was off by 0.18 eV on average (8%), and missed our mark on the changes between like reactions (0.28 eV off, or about 100% of their mean size). On those molecules ωB97M-V (7%) and CCSD(T) (5%) met our marks. The highest step of one atom's removal didn't predict the measured activation energies of eight whole etches of Si and SiO₂, and missed our mark. Three of those, all by halogens or their atoms, had a stage for which no path to a stable product was found, and the other five were off by 0.8 eV on average (about 80%). These checks, and any counts of repeated searches, are from calculations in our DFT code, another code. The quickest 26 of 28 steps that were searched afresh in both codes had the same sort of outcome, though in one a search found only a part of the path. Their r²SCAN+rVV10 barriers and other energies differed by a mean 0.018 eV (under 2%), and by at most 0.05 eV but for two reaction energies (0.13 and 0.28 eV), whose searches probably found different products. The other 2 weren't compared. RPBE has no dispersion term, so can put a state that dispersion binds, as it does a large adsorbed molecule, far too high. The methods' agreement is therefore also counted without it. A value “on a cluster” is a hybrid's on the slab, corrected to the named method on a cluster that is cut from it, and so isn't independent of that hybrid's."], "members": [{"member": "to *Si (a back bond)", "r²SCAN+rVV10": 2.52, "CCSD(T) on a cluster": 2.77, "HSE06-D3(BJ)": 2.51, "rev-vdW-DF2": 2.27, "RPBE": 2.68, "ωB97M-V on a cluster": 2.86}, {"member": "to *SiH (a chain bond)", "note": "No saddle was found.", "r²SCAN+rVV10": 1.92, "CCSD(T) on a cluster": 2.06, "HSE06-D3(BJ)": 1.93, "rev-vdW-DF2": 1.8, "RPBE": 2.21, "ωB97M-V on a cluster": 1.96}], "agreement": {"margin": 0.03, "all methods but CCSD(T) on a cluster and RPBE and ωB97M-V on a cluster": {"on_each_member's_sign": {"agree": 2, "disagree": 0}, "on_each_pair's_order": {"agree": 1, "disagree": 0}}, "all methods": {"on_each_member's_sign": {"agree": 2, "disagree": 0}, "on_each_pair's_order": {"agree": 1, "disagree": 0}}, "HSE06-D3(BJ) against r²SCAN+rVV10": {"on_each_member's_sign": {"agree": 2, "disagree": 0}, "on_each_pair's_order": {"agree": 1, "disagree": 0}, "mean_difference": 0.0, "mean_absolute_difference_as_percent_of_the_mean_size": 0.5, "mean_absolute_difference_in_changes_between_members_as_percent_of_their_mean_size": 3.3}, "rev-vdW-DF2 against r²SCAN+rVV10": {"on_each_member's_sign": {"agree": 2, "disagree": 0}, "on_each_pair's_order": {"agree": 1, "disagree": 0}, "mean_difference": -0.185, "mean_absolute_difference_as_percent_of_the_mean_size": 8.3, "mean_absolute_difference_in_changes_between_members_as_percent_of_their_mean_size": 21.7}, "CCSD(T) on a cluster against r²SCAN+rVV10": {"on_each_member's_sign": {"agree": 2, "disagree": 0}, "on_each_pair's_order": {"agree": 1, "disagree": 0}, "mean_difference": 0.195, "mean_absolute_difference_as_percent_of_the_mean_size": 8.8, "mean_absolute_difference_in_changes_between_members_as_percent_of_their_mean_size": 18.3}, "RPBE against r²SCAN+rVV10": {"on_each_member's_sign": {"agree": 2, "disagree": 0}, "on_each_pair's_order": {"agree": 1, "disagree": 0}, "mean_difference": 0.225, "mean_absolute_difference_as_percent_of_the_mean_size": 10.1, "mean_absolute_difference_in_changes_between_members_as_percent_of_their_mean_size": 21.7}, "ωB97M-V on a cluster against r²SCAN+rVV10": {"on_each_member's_sign": {"agree": 2, "disagree": 0}, "on_each_pair's_order": {"agree": 1, "disagree": 0}, "mean_difference": 0.19, "mean_absolute_difference_as_percent_of_the_mean_size": 8.6, "mean_absolute_difference_in_changes_between_members_as_percent_of_their_mean_size": 50.0}}}, {"quantity": "the adsorption energy, in eV", "methods_and_checks": ["Plane-wave PAW DFT on slabs in VASP 6.6.1, with no zero-point terms. A learned potential proposed the structures, r²SCAN+rVV10 converged them, and any other method is a single point on those. Where 17 saddles from the same search were set against experiments, mostly for small molecules on silicon and metals, r²SCAN+rVV10's energy from the gas was off by 0.38 eV on average (70% of their mean size), and too low in 16. Against seven measured activation energies of eliminations from silanes, halodisilanes and germanes in the gas, r²SCAN+rVV10 with zero-point terms was off by 0.18 eV on average (8%), and missed our mark on the changes between like reactions (0.28 eV off, or about 100% of their mean size). On those molecules ωB97M-V (7%) and CCSD(T) (5%) met our marks. The highest step of one atom's removal didn't predict the measured activation energies of eight whole etches of Si and SiO₂, and missed our mark. Three of those, all by halogens or their atoms, had a stage for which no path to a stable product was found, and the other five were off by 0.8 eV on average (about 80%). These checks, and any counts of repeated searches, are from calculations in our DFT code, another code. The quickest 26 of 28 steps that were searched afresh in both codes had the same sort of outcome, though in one a search found only a part of the path. Their r²SCAN+rVV10 barriers and other energies differed by a mean 0.018 eV (under 2%), and by at most 0.05 eV but for two reaction energies (0.13 and 0.28 eV), whose searches probably found different products. The other 2 weren't compared. RPBE has no dispersion term, so can put a state that dispersion binds, as it does a large adsorbed molecule, far too high. The methods' agreement is therefore also counted without it. A value “on a cluster” is a hybrid's on the slab, corrected to the named method on a cluster that is cut from it, and so isn't independent of that hybrid's."], "members": [{"member": "to *Si (a back bond)", "r²SCAN+rVV10": -0.2, "CCSD(T) on a cluster": -0.23, "HSE06-D3(BJ)": -0.27, "rev-vdW-DF2": -0.22, "RPBE": 0.08, "ωB97M-V on a cluster": -0.22}, {"member": "to *SiH (a chain bond)", "r²SCAN+rVV10": -0.21, "CCSD(T) on a cluster": -0.23, "HSE06-D3(BJ)": -0.31, "rev-vdW-DF2": -0.24, "RPBE": 0.03, "ωB97M-V on a cluster": -0.23}], "agreement": {"margin": 0.03, "all methods but CCSD(T) on a cluster and RPBE and ωB97M-V on a cluster": {"on_each_member's_sign": {"agree": 2, "disagree": 0}, "on_each_pair's_order": {"agree": 0, "disagree": 0, "too_close_to_tell": 1}}, "all methods": {"on_each_member's_sign": {"agree": 0, "disagree": 1, "too_close_to_tell": 1}, "on_each_pair's_order": {"agree": 0, "disagree": 0, "too_close_to_tell": 1}}, "HSE06-D3(BJ) against r²SCAN+rVV10": {"on_each_member's_sign": {"agree": 2, "disagree": 0}, "on_each_pair's_order": {"agree": 0, "disagree": 0, "too_close_to_tell": 1}, "mean_difference": -0.085, "mean_absolute_difference_as_percent_of_the_mean_size": 41.5, "mean_absolute_difference_in_changes_between_members_as_percent_of_their_mean_size": null}, "rev-vdW-DF2 against r²SCAN+rVV10": {"on_each_member's_sign": {"agree": 2, "disagree": 0}, "on_each_pair's_order": {"agree": 0, "disagree": 0, "too_close_to_tell": 1}, "mean_difference": -0.025, "mean_absolute_difference_as_percent_of_the_mean_size": 12.2, "mean_absolute_difference_in_changes_between_members_as_percent_of_their_mean_size": null}, "CCSD(T) on a cluster against r²SCAN+rVV10": {"on_each_member's_sign": {"agree": 2, "disagree": 0}, "on_each_pair's_order": {"agree": 0, "disagree": 0, "too_close_to_tell": 1}, "mean_difference": -0.025, "mean_absolute_difference_as_percent_of_the_mean_size": 12.2, "mean_absolute_difference_in_changes_between_members_as_percent_of_their_mean_size": null}, "RPBE against r²SCAN+rVV10": {"on_each_member's_sign": {"agree": 0, "disagree": 1, "too_close_to_tell": 1}, "on_each_pair's_order": {"agree": 0, "disagree": 0, "too_close_to_tell": 1}, "mean_difference": 0.26, "mean_absolute_difference_as_percent_of_the_mean_size": 126.8, "mean_absolute_difference_in_changes_between_members_as_percent_of_their_mean_size": null}, "ωB97M-V on a cluster against r²SCAN+rVV10": {"on_each_member's_sign": {"agree": 2, "disagree": 0}, "on_each_pair's_order": {"agree": 0, "disagree": 0, "too_close_to_tell": 1}, "mean_difference": -0.02, "mean_absolute_difference_as_percent_of_the_mean_size": 9.8, "mean_absolute_difference_in_changes_between_members_as_percent_of_their_mean_size": null}}}, {"quantity": "the reaction energy, in eV", "methods_and_checks": ["Plane-wave PAW DFT on slabs in VASP 6.6.1, with no zero-point terms. A learned potential proposed the structures, r²SCAN+rVV10 converged them, and any other method is a single point on those. Where 17 saddles from the same search were set against experiments, mostly for small molecules on silicon and metals, r²SCAN+rVV10's energy from the gas was off by 0.38 eV on average (70% of their mean size), and too low in 16. Against seven measured activation energies of eliminations from silanes, halodisilanes and germanes in the gas, r²SCAN+rVV10 with zero-point terms was off by 0.18 eV on average (8%), and missed our mark on the changes between like reactions (0.28 eV off, or about 100% of their mean size). On those molecules ωB97M-V (7%) and CCSD(T) (5%) met our marks. The highest step of one atom's removal didn't predict the measured activation energies of eight whole etches of Si and SiO₂, and missed our mark. Three of those, all by halogens or their atoms, had a stage for which no path to a stable product was found, and the other five were off by 0.8 eV on average (about 80%). These checks, and any counts of repeated searches, are from calculations in our DFT code, another code. The quickest 26 of 28 steps that were searched afresh in both codes had the same sort of outcome, though in one a search found only a part of the path. Their r²SCAN+rVV10 barriers and other energies differed by a mean 0.018 eV (under 2%), and by at most 0.05 eV but for two reaction energies (0.13 and 0.28 eV), whose searches probably found different products. The other 2 weren't compared. RPBE has no dispersion term, so can put a state that dispersion binds, as it does a large adsorbed molecule, far too high. The methods' agreement is therefore also counted without it. A value “on a cluster” is a hybrid's on the slab, corrected to the named method on a cluster that is cut from it, and so isn't independent of that hybrid's."], "members": [{"member": "to *Si (a back bond)", "r²SCAN+rVV10": -0.3, "CCSD(T) on a cluster": -0.29, "HSE06-D3(BJ)": -0.34, "rev-vdW-DF2": -0.33, "RPBE": 0.13, "ωB97M-V on a cluster": -0.39}, {"member": "to *SiH (a chain bond)", "note": "It's to the lowest product found, which is at another bond or site than the path. The path's own is +1.71 eV in r²SCAN+rVV10.", "r²SCAN+rVV10": 1.53, "HSE06-D3(BJ)": 1.35, "rev-vdW-DF2": 1.34, "RPBE": 2.02}], "agreement": {"margin": 0.03, "all methods but CCSD(T) on a cluster and RPBE and ωB97M-V on a cluster": {"on_each_member's_sign": {"agree": 2, "disagree": 0}, "on_each_pair's_order": {"agree": 1, "disagree": 0}}, "all methods": {"on_each_member's_sign": {"agree": 1, "disagree": 1}, "on_each_pair's_order": {"agree": 1, "disagree": 0}}, "HSE06-D3(BJ) against r²SCAN+rVV10": {"on_each_member's_sign": {"agree": 2, "disagree": 0}, "on_each_pair's_order": {"agree": 1, "disagree": 0}, "mean_difference": -0.11, "mean_absolute_difference_as_percent_of_the_mean_size": 12.0, "mean_absolute_difference_in_changes_between_members_as_percent_of_their_mean_size": 7.7}, "rev-vdW-DF2 against r²SCAN+rVV10": {"on_each_member's_sign": {"agree": 2, "disagree": 0}, "on_each_pair's_order": {"agree": 1, "disagree": 0}, "mean_difference": -0.11, "mean_absolute_difference_as_percent_of_the_mean_size": 12.0, "mean_absolute_difference_in_changes_between_members_as_percent_of_their_mean_size": 8.7}, "RPBE against r²SCAN+rVV10": {"on_each_member's_sign": {"agree": 1, "disagree": 1}, "on_each_pair's_order": {"agree": 1, "disagree": 0}, "mean_difference": 0.46, "mean_absolute_difference_as_percent_of_the_mean_size": 50.3, "mean_absolute_difference_in_changes_between_members_as_percent_of_their_mean_size": 3.3}}}]}